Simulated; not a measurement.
{"formula": "Na4CdU3N8", "space_group": "R-3m", "property": "point defect", "of": {"defect": "Cd on Na's site", "site": ["Na", "3a", 0, 0, 0]}, "method": {"name": "r²SCAN supercell at one k-point, searched from several starting structures in PBEsol, relaxed in VASP, given its energies by single points in our DFT code, corrected for its size, and set against HSE06's band edges", "program": "VASP 6.6.1 for the supercells' structures, with our DFT code for their energies, our DFT code for the band edges and the permittivity, our DFT code for the search for higher spins, and pydefect 0.10.1 for the correction", "known_error": "This sort of defect wasn't checked systematically, but donors' levels deeper than 0.1 eV were 0.4 eV from measured ones on average, and anion vacancies' 0.6 eV; formation energies were 0.5 eV off for Schottky and Frenkel pairs, nearly all in halides, and a like calculation of neutral oxygen vacancies was 0.8 eV off. All those tests but the oxygen vacancies' had VASP's energies for the supercells, and not our DFT code's. For those energies the cells weren't relaxed again in our DFT code, which would usually change the energies only slightly."}, "notes": ["The remaining notes are on the crystal's structure and ground state.", "One of its competing phases is an azide, and r²SCAN makes azides too stable beside N₂. So an azide can seem stable though the real one would release energy by giving off N₂.", "In our tests against measurement, r²SCAN bound U₂N₃ too strongly, by 0.12 to 0.15 eV per atom, though it had UN's formation energy right.", "With spin–orbit coupling a gap in r²SCAN is usually too narrow, so it needn't be nearer the real one than the gap without."], "caution": "Some of these results are doubtful; see the notes after them.", "structure": {"cell": {"a": 6.901, "c": 16.82}, "sites": [["Na", "3a", 0, 0, 0], ["Na", "9e", 0.5, 0, 0], ["Cd", "3b", 0, 0, 0.5], ["U", "9d", 0.5, 0, 0.5], ["N", "6c", 0, 0, 0.23], ["N", "18h", 0.1482, 0.8518, 0.1037]], "relaxed_in": "r²SCAN", "starting_structure": "a calculated one from the Alexandria database"}, "values": {"host_band_gap_eV": 2.27, "stable_charges": [1], "further_charges_may_be_stable": true, "transition_levels": [], "formation_energy_with_fermi_level_at_valence_band_top_eV": {"+1": -0.35}, "formation_energy_with_fermi_level_in_mid_gap_eV": 0.79, "growth_for_these_energies": {"chemical_potentials_from_elements_at_0_K_eV": {"Cd": -0.06, "Na": -0.3}, "in_equilibrium_with": ["the phases into which the crystal would decompose, in its place", "solid NaCd₂ (structure by analogy)", "solid Na₂Cd₁₁ from the Materials Project", "solid NaN₃ from the Materials Project"]}}, "ground_state": {"method": "r²SCAN", "program": "our DFT code", "energy_above_hull_meV_per_atom": 27, "magnetic_order": "none"}, "notes_on_the_results": {"notes": ["Those differ slightly, which adds to the error of any difference between the runs, and can by itself fail a check.", "Charges from +1 to −1 were calculated, in a supercell of 64 atoms whose images lie 9.7 Å apart. There, at one mean-value k-point, away from Γ, VASP relaxed ten defect structures with PBEsol, and then, with r²SCAN, the best at each charge that the defect held. A relaxation stops, often at its first step in the second functional, once it is predicted to gain under 4 meV more in the first or 8 meV in the second, and that gain is counted. One that runs out of steps may have up to 50 meV left. The size correction (after Kumagai and Oba) uses a static permittivity of 9 to 30 by axis. Of two sites it is on the one that is lowest at a charge of +1, by 0.49 eV in PBEsol. Its other charges were started only there, and on another site its levels may differ.", "Aligned by the mean electrostatic potential, HSE06's valence-band top lies 0.42 eV below r²SCAN's, and its conduction-band bottom 0.75 eV above r²SCAN's, whose gap is 1.10 eV with the supercell's settings. These values leave out spin–orbit coupling, which narrows the ground state's gap by 0.21 eV. Unless it is said below, a deep level stays put while those edges move, so its depth changes by that edge's shift.", "The formation energies and levels are from single points in our DFT code with r²SCAN, at the same k-point, on the structures that VASP relaxed: the perfect cell's and the defect's at charges of +1, 0 and −1. The elements' energies are our DFT code's too, as the chemical potentials are. The structures, the spins, the orbitals that decide which states count and the relaxation that follows a capture are VASP's. So are r²SCAN's own gap and band edges above.", "At a charge of +1, it has 6 N at 2.43 Å, where Na had 6 N at 2.49 Å. At a charge of −1, with two unpaired electrons and 83% of the atoms' spin on two U, it has 6 N at 2.43 to 2.46 Å, where Na had 6 N at 2.49 Å.", "By these energies the crystal can't form from N₂ at 1000 K and 1 bar (−1.03 eV for N), so, of the growths that its competing phases allow, the one that needs the least of that gas is taken, whether or not it is the best. These energies put the crystal 27 meV per atom above its competing phases of other formulas, which is within the functional's error, so it is taken as level with them, which narrows the chemical potentials' range or fixes them.", "Where a closed shell's last filled and first empty orbitals lay close in energy and were at least partly localised, our DFT code relaxed it in r²SCAN both without spin and as a triplet. For the charge of −1, where they lay 0.06 eV apart, the triplet was then relaxed in VASP too, and there it lies 1.90 eV lower than the closed shell once the spread carriers have moved with the band edges (0.39 eV lower before), and so takes its place. No state with opposed spins and no net moment was sought.", "The following capture's numbers are only for information, and aren't settled, since the energy of one of its two charges isn't. At a charge of −1 the defect can capture a hole from the valence-band top, which frees 1.34 eV. The atoms then move, and give 0.28 eV to phonons, so the emission peaks at 1.06 eV. Of that relaxation, 0.14 eV is the correction for the cell's size, mostly for the ions' polarisation beyond it. The motion and its forces are only those within the cell. By the forces that set off that motion, the phonons' mean energy is 68 meV, and so the Huang–Rhys factor is 4.2. That makes the band 0.33 eV wide at half its height in the cold, and 0.35 eV at 300 K. The two states' parabolas cross 0.99 eV up, which is the classical barrier to capture without light. Any error in HSE06's gap passes into these energies. This capture is at the level (0/−1), 1.34 eV above the valence-band top and 0.93 eV below the conduction-band bottom. That isn't among the levels above, since the state at a charge of 0 misses being stable by 0.04 eV where it comes nearest. In that state, with one unpaired electron and 40% of the atoms' spin on two U, it has 6 N at 2.44 Å, where Na had 6 N at 2.49 Å. Stiff modes rule the phonons' mean energy, so the Huang–Rhys factor is a lower bound. In our tests in GaN, this method's emission peaks were 0.15 to 0.9 eV too low.", "Much of the conduction-band bottom lies on U, whose 5f levels r²SCAN misplaces, so the defect's levels are less sure than usual. At a charge of −1 the extra electrons spread widely from each of the search's usual starting structures that settled in PBEsol, whose conduction band lies too low. A DX centre isn't ruled out.", "At a charge of −1, but for the move of the conduction-band bottom to HSE06's, electrons are bound hardly more deeply than in the perfect crystal, if at all, and may lie on the host. So that charge isn't counted. Whether a charge more negative than +1 is stable isn't known, since that turns on an energy that this method can't give.", "These numbers aren't settled, and are only for information. With the Fermi level at the valence-band top, the formation energy came out at 1.08 eV at a charge of 0 and 2.42 eV at −1. Counted from the valence-band top, the runs put the level (+1/−1) at 1.39 eV.", "With the Fermi level less than 0.35 eV above the valence-band top its energy is below zero, so it would form until it had pushed the Fermi level back.", "Each charge's spin was chosen at a k-point that splits degenerate levels, and in PBEsol unless another came close there or a triplet was run as above, so a higher one may be the true one. Only the nearest neighbours are listed, so longer bonds may be left out.", "The remaining notes are on the crystal's structure and ground state.", "At its size, the gap in r²SCAN is typically 20 to 40% too narrow, by our tests, and can be under half the real one."]}, "run_times": {"this_property": ["Our DFT code, r²SCAN single point (16 atoms, 50 k-points): 9 s on 4 vCPUs (Intel Xeon).", "Our DFT code, HSE06 single point (16 atoms, 4×4×4 k-mesh): 36 s on 16 vCPUs (Intel Xeon).", "Our DFT code, r²SCAN single point with band energies (16 atoms, 108 k-points, bands at 4 k-points): 18 s on 4 vCPUs (Intel Xeon).", "Our DFT code, r²SCAN DFPT Γ-point phonons, permittivity and Born charges with their ground state (16 atoms, 98 k-points, 256-point k-mesh for the field's response in a reduced basis): 19 min on 16 vCPUs (Intel Xeon).", "pydefect, finite-size charge corrections, 13 runs: 1 to 4 s each on 4 vCPUs, summing to 28 s.", "Our DFT code, r²SCAN relaxation of a supercell's atoms, to compare its spins, 2 runs (64 atoms, 1 k-point): 3.5 min (3 steps) and 21 min (spin-polarised, 6 steps) on 4 vCPUs (Intel Xeon).", "Our DFT code, r²SCAN single point, 4 runs (64 atoms, 1 k-point): from 74 s (charged cell) to 10 min (spin-polarised) on 4 vCPUs (Intel Xeon), summing to 16 min.", "Its runs, timed or not, include those on the perfect crystal, and any on an element, but not those behind its hull of competing phases."]}}